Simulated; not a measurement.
{"formula": "Ta3NbTe8", "space_group": "R-3m", "property": "band gap", "method": {"name": "HSE06, without phonons or spin–orbit coupling", "program": "dft", "known_error": "In our tests HSE06 left no gap in two magnets that are measured to have one of about 1 eV or more."}, "notes": ["The calculation keeps the crystal's symmetry, so it could miss a gap that needs orbitals or charges to order, or atoms to pair.", "Spin–orbit coupling, which is left out, can open a gap in a partly filled 4d or 5d shell.", "An atomic sphere holds only a third to three quarters of a 4d or 5d ion's spin."], "caution": "The crystal's structure or ground state is in some doubt; see the notes after the results.", "values": {"band_gap_eV": 0.0, "sizes_of_the_largest_moments_within_atomic_spheres_μB": {"Nb": 0.74, "Ta": 0.2}}, "structure": {"cell": {"a": 7.37, "c": 21.108}, "sites": [["Ta", "9d", 0.5, 0, 0.5], ["Nb", "3b", 0, 0, 0.5], ["Te", "6c", 0, 0, 0.2522], ["Te", "18h", 0.166, 0.834, 0.0809]], "relaxed_in": "r²SCAN+rVV10", "starting_structure": "a calculated one from the Alexandria database"}, "ground_state": {"method": "r²SCAN+rVV10", "program": "dft", "energy_above_hull_meV_per_atom": 40, "band_gap_eV": 0.0, "band_gap_with_spin_orbit_eV": 0.0, "magnetic_order": "antiferromagnetic", "kind_of_order_is_decided_in_this_method": false}, "notes_on_the_results": {"notes": ["The remaining notes are on the crystal's structure and ground state.", "The magnetic order is undecided, since the lowest states are too close to rank with confidence. Only some starts reach its moments, and DFT often gives such a metal moments that the real one lacks, so this one's may not be real."]}, "run_times": {"this_property": ["HSE06 single point with band energies (24 atoms, 24 k-points, bands at 12 k-points, spin-polarised): 76 min on 32 vCPUs (Intel Xeon).", "PBEsol+U single point, 4 runs (24 atoms, 6 k-points, spin-polarised): 63 s to 2.3 min each on 4 vCPUs (Intel Xeon), summing to 5.9 min.", "PBEsol+U search for the lowest filling of the orbitals (24 atoms, 6 k-points, spin-polarised, light settings): 11 min on 16 vCPUs (Intel Xeon).", "PBEsol+U single point (24 atoms, 6 k-points, spin-polarised): 6.3 min on 16 vCPUs (Intel Xeon).", "HSE06 single point with band energies (24 atoms, 24 k-points, bands at 12 k-points, spin-polarised): 7.1 min on 32 vCPUs (Intel Xeon).", "Together these used 49 vCPU-hours."]}}